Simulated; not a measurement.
{"formula": "MoCr4Ga", "space_group": "F-43m", "property": "plasma frequency and Fermi velocity", "method": {"name": "r²SCAN", "program": "The DFT code and BoltzTraP2 26.3.1", "known_error": "In our tests on 28 metals, its plasma frequencies missed the measured ones by 13% in the median and were mostly too high, most of all in the magnets Fe and FeSn, at 1.7 and 2.6 times the measured."}, "notes": ["BoltzTraP2 interpolated the bands from 104 irreducible k-points. The sums over the Fermi surface are at 300 K, without spin–orbit coupling. The plasma frequency is Drude's, unscreened. All electrons are taken to have one mean free path λ, which isn't calculated. Correlations that make electrons heavier are left out.", "The remaining notes are on the crystal's structure and ground state.", "r²SCAN puts the magnetic metals Cr, Fe and Co too low in energy beside many of their compounds, so one that has been made can seem unstable, most of all where that element is among its competing phases."], "values": {"plasma_frequency_eV": 4.62, "rms_fermi_velocity_1e5_m_per_s": 4.3, "resistivity_times_mean_free_path_1e-16_ohm_m2": 10.2}, "structure": {"cell": {"a": 6.716}, "sites": [["Mo", "4a", 0, 0, 0], ["Cr", "16e", 0.6247, 0.6247, 0.6247], ["Ga", "4c", 0.25, 0.25, 0.25]], "relaxed_in": "r²SCAN", "starting_structure": "a calculated one from the Alexandria database"}, "ground_state": {"method": "r²SCAN", "program": "dft", "energy_above_hull_meV_per_atom": 293, "magnetic_order": "none"}, "notes_on_the_results": {"notes": ["On their own k-mesh, these sums have 0.56 states per eV and atom at the Fermi level."]}, "run_times": {"this_property": ["r²SCAN single point with band energies, 3 runs (6 atoms, 9×9×9 k-mesh): from 12 s (bands at 45 k-points) to 42 s (bands at 320 k-points) on 4 vCPUs (Intel Xeon), summing to 71 s.", "BoltzTraP2, band interpolation and Boltzmann transport, 2 runs (6 atoms, 5 bands): 6 s (45 irreducible k-points) and 7 s (104 irreducible k-points) on 4 vCPUs (AMD EPYC).", "Together these used 5.6 vCPU-minutes."]}}